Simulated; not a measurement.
{"title": "The resistivity that NbSi2's own point defects add", "method": "Plane-wave PAW DFT, at 570 eV with a Fermi–Dirac smearing of 0.1 eV. In a small cell of 72 sites, r²SCAN relaxed each defect from one or more shaken starts with no symmetry, and the lowest end was searched for lower electronic and magnetic states in each functional but LAK, which is run without spin, and only where r²SCAN finds no moment. A moment that gains under 0.01 eV is dropped. That form, and up to two within 0.2 eV of it, were then relaxed with their symmetry held in a large cell of 243 sites at the crystal's own lattice, which chose between them. The resistivity is that of a lone defect in the infinite metal, to all orders in the large cell's self-consistent potential (on 3×3×3 k-points), and is averaged over its equivalent sites and orientations. One at.% is one defect for each 100 of the crystal's atoms. For each self-interstitial (Nb and Si), one further start was the lowest form of our separate search, in which a learned potential proposed forms and DFT relaxed them. Its end was ranked in the large cell too, and is taken if it's lower by about 0.02 eV or more. PBEsol, RPBE and LAK take the same structure, scaled to their own volume of the crystal. It's the cold, dilute limit, with no phonons, clusters or Kondo effect, and with no spin–orbit coupling unless that is named.", "our tests": "In our r²SCAN tests on about ten symmetric defects in six good metals, a denser mesh or a smearing of 0.04 eV changed the resistivity by at most 2%, and a cell of half the size by at most 4% (or 5% for one very weak scatterer). On 28 impurities' places, about twice as many fresh starts of the same kinds found nothing lower by more than about 0.01 eV, but other kinds of start often did. The functionals' spread is no bound on the error.", "lab check": "This method passed its lab check on elemental metals. The main method differed from the measured residual resistivities of 67 solutes and vacancies, in 12 elemental metals, by 30% on average, where our limit for passing is 35%. The 6 vacancies were off by a factor of 1.6 on average (5 too high), and the 12 solutes in cobalt by a factor of 1.6 on average (11 too low). The worst was a magnetic solute, too low by a factor of 4.9 in r²SCAN, but within a quarter in three other functionals. The main method differed from 6 less certain values, among them Ru's only two, by a factor of 2.3 on average. We found no measurement for Rh, Ir or a compound.", "host": {"formula": "NbSi2", "structure": "C40", "space group": "P6_222 (180)", "a, b and c in r²SCAN, Å": [4.793, 4.793, 6.585]}, "defects": [{"defect": "Nb between the sites, with one or more host atoms displaced", "the added resistivity in the dilute limit, in µΩ·cm per at.%, as a mean over directions": {"r²SCAN": 77.0, "PBEsol": 76.9, "RPBE": 76.2, "LAK": 75.5}, "the methods' range, as % of their mean": 2, "that resistivity along each axis, in r²SCAN": {"a": 87.4, "c": 56.2}, "that resistivity from the small cell, in r²SCAN": {"relaxed": 77.2}, "the relaxed defect, in r²SCAN": {"nearest atoms' distances from it, Å (and those of their sites in the perfect crystal)": ["2 Si at 2.40 (1.29)", "2 Nb at 2.58 (2.35)", "2 Si at 2.72 (2.72)", "2 Si at 2.74 (2.71)"], "largest move of a host atom, Å": 1.18, "swelling of the crystal at a fixed number of sites, Å³, from the stress": 23.5, "Bader charge, e": 0.51, "host atoms' median Bader charges, e": {"Nb": 0.9, "Si": -0.45}}, "search": {"starts": 5, "of which ended in this form": 1, "next lowest ends, in r²SCAN": [{"eV higher, in the large cell": 0.59, "nearest atoms": {"Si": 4, "Nb": 3}, "shortest distance, Å": 2.42}, {"eV higher, in the large cell": 0.69, "nearest atoms": {"Si": 6, "Nb": 2}, "shortest distance, Å": 2.31}]}, "doubts": ["Some of these results are doubtful; see the notes after them."], "notes_on_the_results": {"doubts": ["A host atom has moved 1.18 Å from its site, so the method is less reliable for it."]}}, {"defect": "Si between the sites", "the added resistivity in the dilute limit, in µΩ·cm per at.%, as a mean over directions": {"r²SCAN": 50.3, "PBEsol": 51.5, "RPBE": 50.7, "LAK": 50.6}, "the methods' range, as % of their mean": 2, "that resistivity along each axis, in r²SCAN": {"a": 61.1, "c": 28.9}, "that resistivity from the small cell, in r²SCAN": {"relaxed": 52.6}, "the relaxed defect, in r²SCAN": {"nearest atoms' distances from it, Å (and those of their sites in the perfect crystal)": ["4 Si at 2.24 (1.71)", "4 Nb at 2.65 (2.64)"], "largest move of a host atom, Å": 0.58, "swelling of the crystal at a fixed number of sites, Å³, from the stress": 18.0}, "search": {"starts": 8, "of which ended in this form": 3, "next lowest ends, in r²SCAN": [{"eV higher, in the large cell": 0.0, "nearest atoms": {"Si": 3, "Nb": 4}, "shortest distance, Å": 2.24}, {"eV higher, in the small cell": 0.41, "nearest atoms": {"Si": 4, "Nb": 4}, "shortest distance, Å": 2.22}]}, "doubts": ["Some of these results are doubtful; see the notes after them."], "notes_on_the_results": {"doubts": ["Another form lies within 0.04 eV, and may be the real one."]}}, {"defect": "a vacancy on the Nb site", "the added resistivity in the dilute limit, in µΩ·cm per at.%, as a mean over directions": {"r²SCAN": 75.2, "PBEsol": 74.1, "RPBE": 73.7, "LAK": 74.6}, "the methods' range, as % of their mean": 2, "that resistivity along each axis, in r²SCAN": {"a": 94.6, "c": 36.3}, "that resistivity from the small cell, in r²SCAN": {"relaxed": 76.5, "with the host's atoms left on their sites": 86.8}, "the relaxed defect, in r²SCAN": {"nearest atoms' distances from the empty site, Å (and those of their sites in the perfect crystal)": ["4 Si at 2.48 (2.61)", "4 Si at 2.66 (2.73)", "2 Si at 2.82 (2.83)"], "largest move of a host atom, Å": 0.17, "swelling of the crystal at a fixed number of sites, Å³, from the stress": -4.7}, "search": {"starts": 1}}, {"defect": "a vacancy on the Si site", "the added resistivity in the dilute limit, in µΩ·cm per at.%, as a mean over directions": {"r²SCAN": 54.1, "PBEsol": 48.3, "RPBE": 50.4, "LAK": 54.7}, "the methods' range, as % of their mean": 12, "that resistivity along each axis, in r²SCAN": {"a": 62.3, "c": 37.5}, "that resistivity from the small cell, in r²SCAN": {"relaxed": 56.8, "with the host's atoms left on their sites": 64.1}, "the relaxed defect, in r²SCAN": {"nearest atoms' distances from the empty site, Å (and those of their sites in the perfect crystal)": ["2 Si at 2.49 (2.56)", "1 Si at 2.58 (2.64)", "2 Nb at 2.65 (2.61)", "2 Si at 2.71 (2.84)", "2 Nb at 2.77 (2.73)", "1 Nb at 2.90 (2.83)", "2 Si at 3.10 (3.17)"], "largest move of a host atom, Å": 0.13, "swelling of the crystal at a fixed number of sites, Å³, from the stress": -1.1}, "search": {"starts": 1}}, {"defect": "Nb on the Si site", "the added resistivity in the dilute limit, in µΩ·cm per at.%, as a mean over directions": {"r²SCAN": 56.9, "PBEsol": 58.3, "RPBE": 57.7, "LAK": 55.3}, "the methods' range, as % of their mean": 5, "that resistivity along each axis, in r²SCAN": {"a": 65.0, "c": 40.5}, "that resistivity from the small cell, in r²SCAN": {"relaxed": 56.4, "with the host's atoms left on their sites": 59.6}, "the relaxed defect, in r²SCAN": {"nearest atoms' distances from it, Å (and those of their sites in the perfect crystal)": ["2 Si at 2.66 (2.59)", "2 Nb at 2.70 (2.58)", "2 Si at 2.76 (2.77)", "1 Nb at 2.77 (2.71)", "1 Si at 2.79 (2.76)", "2 Nb at 2.83 (2.80)", "2 Si at 3.21 (3.24)", "2 Si at 3.21 (3.26)"], "largest move of a host atom, Å": 0.12, "distance from the site's middle, Å": 0.12, "swelling of the crystal at a fixed number of sites, Å³, from the stress": 8.6, "Bader charge, e": 0.7, "host atoms' median Bader charges, e": {"Nb": 0.9, "Si": -0.45}}, "search": {"starts": 1}}, {"defect": "Si bound to a vacancy on the Nb site", "the added resistivity in the dilute limit, in µΩ·cm per at.%, as a mean over directions": {"r²SCAN": 58.8, "PBEsol": 56.8, "RPBE": 58.6, "LAK": 59.8}, "the methods' range, as % of their mean": 5, "that resistivity along each axis, in r²SCAN": {"a": 72.3, "c": 31.8}, "that resistivity from the small cell, in r²SCAN": {"relaxed": 58.1, "with the host's atoms left on their sites": 54.5}, "the relaxed defect, in r²SCAN": {"nearest atoms' distances from it, Å (and those of their sites in the perfect crystal)": ["1 Si at 2.37 (2.07)", "2 Si at 2.51 (2.53)", "2 Si at 2.55 (2.46)", "2 Nb at 2.77 (2.83)", "2 Si at 2.84 (2.90)"], "largest move of a host atom, Å": 0.3, "distance from the site's middle, Å": 0.76, "swelling of the crystal at a fixed number of sites, Å³, from the stress": 0.9, "Bader charge, e": -0.14, "host atoms' median Bader charges, e": {"Nb": 0.9, "Si": -0.45}}, "search": {"starts": 1}}], "off its composition": {"about": "The host's chemical potentials are those of dilute vacancies and antisites (and of any self-interstitials that were calculated) at a low temperature. An excess is held by the commonest of them, as long as that has under 2% of its sites at 400 °C. Near that limit, or near a switch, several defects share it. In our tests the given value was then up to 45% off at that limit, and up to severalfold or more at a switch. No second phase is allowed for, so a real compound may not get that far off its composition.", "energies of formation at the exact composition, eV": {"Nb between the sites, with one or more host atoms displaced": {"r²SCAN": 5.89, "PBEsol": 5.93, "RPBE": 5.7}, "Si between the sites": {"r²SCAN": 3.18, "PBEsol": 3.45, "RPBE": 3.24}, "a vacancy on the Nb site": {"r²SCAN": 2.37, "PBEsol": 2.48, "RPBE": 2.19}, "a vacancy on the Si site": {"r²SCAN": 2.37, "PBEsol": 2.48, "RPBE": 2.19}, "Nb on the Si site": {"r²SCAN": 3.49, "PBEsol": 3.32, "RPBE": 3.22}, "Si bound to a vacancy on the Nb site": {"r²SCAN": 3.32, "PBEsol": 3.22, "RPBE": 3.07}}, "the switch for Nb": "As the excess grows another defect takes it over, unless a second phase forms first. In equilibrium at 400 °C, with no vibrations, the fraction of their sites that each has at that switch is about 3e-14 in r²SCAN, 4e-16 in PBEsol and 3e-13 in RPBE.", "an excess of Nb, below the switch": {"is held by": {"r²SCAN": "a vacancy on the Si site", "PBEsol": "a vacancy on the Si site", "RPBE": "a vacancy on the Si site"}, "added resistivity in the dilute limit, µΩ·cm for each at.% more Nb": {"r²SCAN": 162.0, "PBEsol": 145.0, "RPBE": 151.0}}, "an excess of Nb, above the switch": {"is held by": {"r²SCAN": "Nb on the Si site", "PBEsol": "Nb on the Si site", "RPBE": "Nb on the Si site"}, "added resistivity in the dilute limit, µΩ·cm for each at.% more Nb": {"r²SCAN": 56.9, "PBEsol": 58.3, "RPBE": 57.7}}, "the switch for Si": "As the excess grows another defect takes it over, unless a second phase forms first. In equilibrium at 400 °C, with no vibrations, the fraction of their sites that each has at that switch is about 3e-04 in r²SCAN, 4e-08 in PBEsol and 7e-04 in RPBE.", "an excess of Si, below the switch": {"is held by": {"r²SCAN": "a vacancy on the Nb site", "PBEsol": "a vacancy on the Nb site", "RPBE": "a vacancy on the Nb site"}, "added resistivity in the dilute limit, µΩ·cm for each at.% more Si": {"r²SCAN": 113.0, "PBEsol": 111.0, "RPBE": 111.0}}, "an excess of Si, above the switch": {"is held by": {"r²SCAN": "Si bound to a vacancy on the Nb site", "PBEsol": "Si bound to a vacancy on the Nb site", "RPBE": "Si bound to a vacancy on the Nb site"}, "added resistivity in the dilute limit, µΩ·cm for each at.% more Si": {"r²SCAN": 58.8, "PBEsol": 56.8, "RPBE": 58.6}}}, "series": ["The resistivity of compounds for wiring that are off their composition", "The resistivity of self-interstitials in conductors for wiring", "The resistivity of vacancies in conductors for wiring", "The resistivity of antisites in conductors for wiring"], "structures, in r²SCAN": {"crystal": {"primitive vectors, Å": [[4.7934, 0.0, 0.0], [-2.3967, 4.1512, 0.0], [0.0, 0.0, 6.585]], "atoms, Å": ["Nb -1.1984 2.0756 1.0975", "Nb 1.1984 2.0756 5.4875", "Nb 2.3967 0 3.2925", "Si 2.3967 2.8337 3.2925", "Si -1.2557 3.4925 5.4875", "Si 1.2557 3.4925 1.0975", "Si 0 1.3176 3.2925", "Si 3.6524 0.6588 5.4875", "Si 1.141 0.6588 1.0975"], "supercell, in primitive vectors": [[3, 0, 0], [0, 3, 0], [0, 0, 3]]}, "Nb between the sites, with one or more host atoms displaced": {"place in the crystal, Å": [1.135, 4.151, 0.0], "nearest atoms, from there": ["Nb 0 0 0", "Si 0.063 -1.655 1.735", "Si 0.063 1.655 -1.735", "Nb 0.089 -2.299 -1.16", "Nb 0.089 2.299 1.16", "Si 2.379 -0.699 -1.13", "Si 2.379 0.699 1.13", "Si -2.4 -0.684 -1.123", "Si -2.4 0.684 1.123", "Nb -2.347 -2.126 1.093", "Nb -2.347 2.126 -1.093", "Nb 2.456 -2.077 1.1", "Nb 2.456 2.077 -1.1", "Nb -1.106 0.008 3.295", "Nb -1.106 -0.008 -3.295", "Si 1.252 -1.343 -3.304", "Si 1.252 1.343 3.304", "Si -0.039 -3.804 0.958", "Si -0.039 3.804 -0.958", "Si 1.433 -1.277 3.514", "Si 1.433 1.277 -3.514", "Si -2.282 3.544 1.122", "Si -2.282 -3.544 -1.122", "Si 2.533 -3.52 -1.106", "Si 2.533 3.52 1.106", "Si -1.157 -2.868 -3.336", "Si -1.157 2.868 3.336"]}, "Si between the sites": {"place in the crystal, Å": [0.0, 0.0, 0.0], "nearest atoms, from there": ["Si 0 0 0", "Si 1.337 1.118 1.4", "Si 1.337 -1.118 -1.4", "Si -1.337 1.118 -1.4", "Si -1.337 -1.118 1.4", "Nb -1.187 2.094 1.119", "Nb 1.187 2.094 -1.119", "Nb 1.187 -2.094 1.119", "Nb -1.187 -2.094 -1.119", "Si -0.062 1.327 3.372", "Si 0.062 1.327 -3.372", "Si 0.062 -1.327 3.372", "Si -0.062 -1.327 -3.372", "Si 3.646 0.659 -1.103", "Si 3.646 -0.659 1.103", "Si -3.646 0.659 1.103", "Si -3.646 -0.659 -1.103", "Si 1.27 3.586 1.077", "Si -1.27 3.586 -1.077", "Si -1.27 -3.586 1.077", "Si 1.27 -3.586 -1.077", "Nb 2.415 -0.018 3.344", "Nb 2.415 0.018 -3.344", "Nb -2.415 0.018 3.344", "Nb -2.415 -0.018 -3.344"]}, "a vacancy on the Nb site": {"place in the crystal, Å": [-1.198, 2.076, 1.097], "nearest atoms, from there": ["Si 1.108 -0.64 2.121", "Si 0 1.279 -2.121", "Si -1.108 0.64 2.121", "Si 0 -1.279 -2.121", "Si 2.268 -1.381 -0.015", "Si -0.062 2.655 0.015", "Si -2.268 1.381 -0.015", "Si 0.062 -2.655 0.015", "Si 2.441 1.409 0", "Si -2.441 -1.409 0", "Nb 2.41 0.006 -2.221", "Nb 1.21 2.084 2.221", "Nb -1.21 -2.084 2.221", "Nb -2.41 -0.006 -2.221", "Si -1.187 3.395 2.2", "Si 2.346 -2.726 -2.2", "Si -2.346 2.726 -2.2", "Si 1.187 -3.395 2.2", "Si 3.584 0.76 2.189", "Si 2.45 2.723 -2.189", "Si -3.584 -0.76 2.189", "Si -2.45 -2.723 -2.189", "Si -0.07 1.408 4.381", "Si 1.185 -0.765 -4.381", "Si 0.07 -1.408 4.381", "Si -1.185 0.765 -4.381"]}, "a vacancy on the Si site": {"place in the crystal, Å": [2.397, 2.834, 3.292], "nearest atoms, from there": ["Si -1.111 0.629 -2.14", "Si 1.111 0.629 2.14", "Si 0 2.58 0", "Nb -1.213 -0.752 2.233", "Nb 1.213 -0.752 -2.233", "Si -2.292 -1.443 -0.016", "Si 2.292 -1.443 0.016", "Nb -2.432 1.324 -0.004", "Nb 2.432 1.324 0.004", "Nb 0 -2.904 0", "Si -1.114 1.941 2.151", "Si 1.114 1.941 -2.151", "Si 1.213 -2.127 2.172", "Si -1.213 -2.127 -2.172", "Nb -1.201 3.403 -2.195", "Nb 1.201 3.403 2.195", "Nb -3.6 -0.762 -2.2", "Nb 3.6 -0.762 2.2", "Si -3.652 0.658 2.198", "Si 3.652 0.658 -2.198", "Si -1.263 -3.491 2.198", "Si 1.263 -3.491 -2.198", "Si -1.133 0.661 4.393", "Si 1.133 0.661 -4.393", "Nb -1.205 -0.758 -4.401", "Nb 1.205 -0.758 4.401"]}, "Nb on the Si site": {"place in the crystal, Å": [2.397, 2.834, 3.292], "nearest atoms, from there": ["Nb 0 -0.123 0", "Si -1.174 0.671 -2.256", "Si 1.174 0.671 2.256", "Si 0 2.668 0", "Nb -1.241 -0.773 2.31", "Nb 1.241 -0.773 -2.31", "Nb -2.423 1.334 -0.034", "Nb 2.423 1.334 0.034", "Si -2.383 -1.506 0.024", "Si 2.383 -1.506 -0.024", "Nb 0 -2.893 0", "Si -1.128 1.948 2.173", "Si 1.128 1.948 -2.173", "Si 1.224 -2.124 2.193", "Si -1.224 -2.124 -2.193", "Nb -1.197 3.406 -2.207", "Nb 1.197 3.406 2.207", "Nb -3.608 -0.762 -2.204", "Nb 3.608 -0.762 2.204", "Si -3.652 0.655 2.204", "Si 3.652 0.655 -2.204", "Si -1.27 -3.493 2.221", "Si 1.27 -3.493 -2.221", "Si -1.129 0.677 4.431", "Si 1.129 0.677 -4.431", "Nb -1.196 -0.762 -4.425", "Nb 1.196 -0.762 4.425"]}, "Si bound to a vacancy on the Nb site": {"place in the crystal, Å": [-1.198, 2.076, 1.097], "nearest atoms, from there": ["Si 0.658 0.38 0", "Si -1.167 0.621 2.162", "Si -0.046 -1.321 -2.162", "Si 1.127 -0.753 2.195", "Si -0.089 1.353 -2.195", "Si -2.344 1.354 -0.027", "Si 0 -2.707 0.027", "Si 2.434 -1.447 -0.026", "Si -0.036 2.831 0.026", "Si -2.461 -1.421 0", "Si 2.712 1.566 0", "Nb 2.37 0.049 -2.153", "Nb 1.227 2.028 2.153", "Nb -1.218 -2.089 2.238", "Nb -2.418 -0.01 -2.238", "Si -1.178 3.366 2.207", "Si 2.326 -2.703 -2.207", "Si -2.357 2.73 -2.203", "Si 1.185 -3.407 2.203", "Si -3.599 -0.775 2.2", "Si -2.471 -2.729 -2.2", "Si 3.643 0.748 2.217", "Si 2.469 2.781 -2.217", "Si -0.06 1.408 4.373", "Si 1.189 -0.756 -4.373", "Si 0.042 -1.429 4.419", "Si -1.216 0.751 -4.419"]}}, "run_times": ["r²SCAN relaxation of the perfect crystal (9 atoms): 15 s on 8 vCPUs (AMD EPYC).", "r²SCAN relaxations from several starts, without symmetry, in the DFT code, 8 runs (71 to 73 atoms): 231 to 1,172 s each on 16 vCPUs (AMD EPYC, Intel Xeon).", "r²SCAN relaxation, in which at least one calculation stopped for want of memory, 5 runs: 222 to 1,675 s each on 16 vCPUs (AMD EPYC, Intel Xeon).", "r²SCAN relaxation, 4 runs (243 to 244 atoms): 28 to 42 s each on one H200.", "r²SCAN relaxation (244 atoms): 25 s on one H100.", "r²SCAN search for lower electronic states in the DFT code, 6 runs (71 to 73 atoms): 228 to 502 s each on 16 vCPUs (AMD EPYC, Intel Xeon).", "PBEsol stresses of the perfect crystal, for its volume, in the DFT code (9 atoms): 25 s on 8 vCPUs (AMD EPYC).", "PBEsol search for lower electronic states in the DFT code, 6 runs (71 to 73 atoms): 116 to 154 s each on 16 vCPUs (AMD EPYC).", "RPBE stresses of the perfect crystal, for its volume, in the DFT code (9 atoms): 24 s on 8 vCPUs (AMD EPYC).", "RPBE search for lower electronic states in the DFT code, 6 runs (71 to 73 atoms): 115 to 310 s each on 16 vCPUs (AMD EPYC, Intel Xeon).", "r²SCAN residual resistivity in the DFT code, 16 runs (71 to 244 atoms): 87 to 1,387 s each on 16 vCPUs (AMD EPYC, Intel Xeon).", "PBEsol residual resistivity in the DFT code, 6 runs (242 to 244 atoms): 320 to 428 s each on 16 vCPUs (AMD EPYC).", "RPBE residual resistivity in the DFT code, 6 runs (242 to 244 atoms): 294 to 1,008 s each on 16 vCPUs (AMD EPYC, Intel Xeon).", "LAK stresses of the perfect crystal, for its volume, in the DFT code (9 atoms): 34 s on 8 vCPUs (AMD EPYC).", "LAK residual resistivity in the DFT code, 6 runs (242 to 244 atoms): 356 to 841 s each on 16 vCPUs (AMD EPYC, Intel Xeon).", "r²SCAN single point on the perfect supercell in the DFT code, 2 runs (72 to 243 atoms): 20 to 67 s each on 16 vCPUs (AMD EPYC).", "PBEsol single point on the perfect supercell in the DFT code (243 atoms): 39 s on 16 vCPUs (AMD EPYC).", "RPBE single point on the perfect supercell in the DFT code (243 atoms): 44 s on 16 vCPUs (AMD EPYC).", "r²SCAN stresses of the perfect crystal, for its volume, in the DFT code (9 atoms): 30 s on 8 vCPUs (AMD EPYC).", "r²SCAN relaxation, 4 runs (242 to 244 atoms): 272 to 519 s each on 16 vCPUs (AMD EPYC)."]}